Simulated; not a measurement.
{"formula": "LiFeGe2O6", "space_group": "C2/c", "property": "electronic permittivity and Born charges", "method": {"name": "HSE06 perturbation theory, with the ions held, on the structure from r²SCAN+U (U = 2.5 eV on Fe), in its magnetic order", "program": "dft", "known_error": "In our tests of HSE06 on 15 magnetic insulators, beside four in which it gave no value or didn't finish, the electronic permittivity was typically 6% from the measured one, and no crystal's mean error was much over 10%, except in two compounds of Eu, whose values were 20 and 51% too high."}, "notes": ["The indices and the reflectance, at normal incidence, hold well below the gap and above the vibrations, and the polarisability is by Clausius and Mossotti's relation. A single permittivity is a mean over directions, and the single index and the reflectance follow from the mean electronic permittivity. The principal indices are listed lowest first, and the birefringence is their spread.", "Tensors have x along a and y in the plane of a and b, and a Born tensor is that of the atom at its site's listed position, with a row for each direction of the field. An element's sites are numbered in the structure's order.", "The remaining notes are on the crystal's structure and ground state.", "In our tests on oxides, the gap in r²SCAN with a U missed measured ones by 0.5 eV on average, and was about as often too wide as too narrow.", "r²SCAN+U can choose the wrong magnetic order, or give one to a crystal that really has none."], "caution": "Some of these results are doubtful; see the notes after them.", "structure": {"cell": {"a": 10.215, "b": 8.601, "c": 5.544, "beta": 110.65}, "sites": [["Li", "4e", 0, 0.2249, 0.25], ["Fe", "4e", 0, 0.5951, 0.25], ["Ge", "8f", 0.2131, 0.093, 0.7458], ["O", "8f", 0.1033, 0.4084, 0.1463], ["O", "8f", 0.1413, 0.0296, 0.4217], ["O", "8f", 0.1439, 0.2773, 0.714]], "relaxed_in": "r²SCAN+U (U = 2.5 eV on Fe)", "starting_structure": "a calculated one from the Materials Project"}, "values": {"electronic_permittivity": 3.55, "refractive_index": 1.88, "principal_refractive_indices": [1.851, 1.876, 1.921], "birefringence": 0.07, "reflectance_below_the_gap": 0.094, "electronic_polarisability_Å3_per_formula_unit": 12.5, "electronic_permittivity_tensor": [[3.69, 0, -0.01], [0, 3.52, 0], [-0.01, 0, 3.43]], "born_charges_e": [{"site": "Li", "mean": 1.18, "tensor": [[1.1, 0, 0.02], [0, 1.24, 0], [0.07, 0, 1.18]]}, {"site": "Fe", "mean": 3.7, "tensor": [[4.2, 0, -0.1], [0, 3.49, 0], [-0.17, 0, 3.41]]}, {"site": "Ge", "mean": 3.61, "tensor": [[3.53, -0.75, -0.05], [-0.35, 3.68, 0.06], [-0.01, -0.23, 3.62]]}, {"site": "O1", "mean": -2.07, "tensor": [[-2.36, 0.47, -0.26], [0.42, -1.72, -0.32], [-0.2, -0.12, -2.14]]}, {"site": "O2", "mean": -1.9, "tensor": [[-1.57, 0.39, 0.35], [0.35, -1.76, -0.65], [0.28, -0.62, -2.38]]}, {"site": "O3", "mean": -2.07, "tensor": [[-2.26, 1.15, 0], [1.08, -2.56, -0.06], [-0.02, 0.06, -1.41]]}]}, "ground_state": {"method": "r²SCAN+U", "program": "dft", "energy_above_hull_meV_per_atom": 16, "magnetic_order": "antiferromagnetic"}, "notes_on_the_results": {"notes": ["Those differ slightly, which adds to the error of any difference between the runs, and can by itself fail a check.", "The field's k-mesh was a little too coarse. So HSE06's response is corrected by half of the change that PBEsol+U shows from that mesh to a converged one, since HSE06's electronic permittivity changed by about that share in our tests. Uncorrected, the mean electronic permittivity is 3.49.", "The structure's stability wasn't tested in HSE06. In r²SCAN+U a vibration at Γ is imaginary, at 50i cm⁻¹.", "The remaining notes are on the crystal's structure and ground state.", "Another structure of this formula, a measured one (COD 9013617) in space group P2_1/c, lies 9 meV per atom below the crystal."]}, "run_times": {"this_property": ["HSE06 single point (40 atoms, 6 k-points, spin-polarised): 58 s on 16 vCPUs (Intel Xeon).", "HSE06 DFPT permittivity and Born charges with their ground state (40 atoms, 6 k-points, spin-polarised): 14 min on 32 vCPUs (Intel Xeon).", "PBEsol+U single point, 2 runs (40 atoms, spin-polarised): 11 s (24 k-points) and 23 s (90 k-points) on 16 vCPUs (AMD EPYC).", "PBEsol+U single point with band energies, 3 runs (40 atoms, 90 k-points, spin-polarised): from 25 s (bands at 59 k-points) to 31 s (bands at 10 k-points) on 16 vCPUs, summing to 82 s.", "PBEsol+U DFPT permittivity and Born charges with their ground state (40 atoms, 6 k-points, spin-polarised): 4.2 min on 16 vCPUs (Intel Xeon).", "PBEsol+U DFPT permittivity and Born charges with their ground state (40 atoms, 32 k-points, further k-points of its own for the field's response, spin-polarised): 86 s on 16 vCPUs (AMD EPYC).", "Together these used 9.6 vCPU-hours."]}}